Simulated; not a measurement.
{"formula": "LiAlOS", "space_group": "Pmc2_1", "property": "refractive index and optical absorption", "method": {"name": "r²SCAN by independent particles, moved to HSE06's gap, without excitons, local fields, phonons or spin–orbit coupling", "program": "dft", "known_error": "In our tests on 54 crystals with direct gaps over 1.2 eV, it missed the refractive index measured below the gap by 3% on average, while Abbe numbers were about a quarter too high, and absorption near the edge was often only half the measured."}, "notes": ["Coordinates of k are in the reciprocal axes of the conventional cell.", "The remaining notes are on the crystal's structure and ground state.", "The gap in r²SCAN is typically 20 to 30% too narrow, by our tests."], "values": {"refractive_index_at_long_wavelengths": 1.86, "electronic_permittivity": 3.45, "refractive_index_at_589_nm": 1.89, "refractive_index_at_589_nm_by_polarisation": {"along a": 1.95, "along b": 1.88, "along c": 1.85}, "birefringence_at_long_wavelengths": 0.091, "birefringence_at_589_nm": 0.102, "abbe_number": 35, "onset_of_direct_absorption_at_1_per_μm_eV": 5.94, "onset_above_band_gap_eV": 0.8, "onset_of_direct_absorption_at_10_per_μm_eV": 6.26, "direct_absorption_at_589_nm_per_μm": 0, "efficiency_of_an_ideal_solar_cell_0.5_μm_thick_by_direct_absorption_percent": 0.0}, "structure": {"cell": {"a": 3.56, "b": 6.443, "c": 5.272}, "sites": [["Li", "2a", 0, 0.2156, 0], ["Al", "2b", 0.5, 0.376, 0.4065], ["O", "2b", 0.5, 0.3867, 0.0718], ["S", "2a", 0, 0.188, 0.5264]], "relaxed_in": "r²SCAN", "starting_structure": "a calculated one from the Open Quantum Materials Database"}, "ground_state": {"method": "r²SCAN", "program": "dft", "energy_above_hull_meV_per_atom": 71, "magnetic_order": "none"}, "notes_on_the_results": {"notes": ["Every transition is moved up by 0.67 eV, which makes the least direct gap 5.79 eV, as in HSE06. The band gap in HSE06 is 5.14 eV, and without phonons nothing is absorbed between the two.", "The transition across r²SCAN's least direct gap, at a point near k = (0.5, 0.42, 0.39), is weak: its Kane energy 2|p|²/m is 0.05 eV, as a mean over polarisations (0.14 along a, 0.00 along b and 0.00 along c). The first transition at that point whose mean Kane energy is 1 eV or more lies 0.23 eV higher.", "Some polarisation reaches 1 per μm at 5.91 eV, and at 6.07 eV all of them do, a spread of 0.16 eV. By axis, it is first reached at 5.91 eV along a, 6.07 eV along b and 5.99 eV along c.", "Up to 13 eV, the mean ε₂, smoothed by 0.1 eV, has peaks of 5.8 at 7.8 eV and 6.5 at 9.3 eV.", "The onsets share the error of HSE06's gap. In our tests on crystals other than halides to which it gave 4 to 6 eV, HSE06 missed 14 measured band gaps by 0.4 eV on average, nearly always too narrow, and 28 edges of absorption by as much, either way."]}, "run_times": {"this_property": ["HSE06 single point with band energies (8 atoms, 54 k-points, bands at 8 k-points): 10 s on 16 vCPUs (Intel Xeon).", "r²SCAN single point with independent-particle optics (8 atoms, 144 k-points, 72-point k-mesh for the optics, 44 bands, k·p interpolation between the k-points): 33 s on 4 vCPUs (Intel Xeon).", "r²SCAN single point with independent-particle optics (8 atoms, 144 k-points, 1 k-point for the optics, 17 empty bands): 9 s on 4 vCPUs (Intel Xeon).", "Together these used 5.5 vCPU-minutes."]}}